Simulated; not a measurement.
{"formula": "Ca2YAgS4", "space_group": "P2/m", "property": "refractive index and optical absorption", "method": {"name": "r²SCAN by independent particles, moved to HSE06's gap, without excitons, local fields, phonons or spin–orbit coupling", "program": "dft", "known_error": "In our tests on 54 crystals with direct gaps over 1.2 eV, it missed the refractive index measured below the gap by 3% on average, while Abbe numbers were about a quarter too high, and absorption near the edge was often only half the measured."}, "notes": ["The onsets share the error of HSE06's gap. In our tests on 80 compounds of Cu or Ag, HSE06 missed the measured gap by 0.35 eV on average, and was usually too narrow.", "Coordinates of k are in the reciprocal axes of the conventional cell.", "The remaining notes are on the crystal's structure and ground state.", "r²SCAN puts Cu's and Ag's filled d levels too high, so such a compound's gap is typically 0.6 to 1.1 eV too narrow, and can close."], "structure": {"cell": {"a": 6.87, "b": 4.003, "c": 6.863, "beta": 109.38}, "sites": [["Ag", "1a", 0, 0, 0], ["Ca", "1e", 0.5, 0.5, 0], ["Ca", "1g", 0.5, 0, 0.5], ["Y", "1f", 0, 0.5, 0.5], ["S", "2m", 0.2446, 0, 0.7402], ["S", "2n", 0.2463, 0.5, 0.2568]], "relaxed_in": "r²SCAN", "starting_structure": "a calculated one from the Alexandria database"}, "values": {"refractive_index_at_long_wavelengths": 2.32, "electronic_permittivity": 5.39, "refractive_index_at_589_nm": 2.44, "refractive_index_at_589_nm_by_polarisation": {"at 53° from a": 2.41, "along b": 2.43, "at 33° from c": 2.47}, "birefringence_at_long_wavelengths": 0.046, "birefringence_at_589_nm": 0.059, "abbe_number": null, "onset_of_direct_absorption_at_1_per_μm_eV": 3.21, "onset_above_band_gap_eV": 1.25, "onset_of_direct_absorption_at_10_per_μm_eV": 3.86, "direct_absorption_at_589_nm_per_μm": 0, "efficiency_of_an_ideal_solar_cell_0.5_μm_thick_by_direct_absorption_percent": 2.6}, "ground_state": {"method": "r²SCAN", "program": "dft", "energy_above_hull_meV_per_atom": 47, "magnetic_order": "none"}, "notes_on_the_results": {"notes": ["Every transition is moved up by 0.69 eV, which makes the least direct gap 2.43 eV, as in HSE06. The band gap in HSE06 is 1.96 eV, and without phonons nothing is absorbed between the two.", "The transition across r²SCAN's least direct gap, at a point near k = (0.18, 0.03, −0.09), is forbidden or nearly so: its Kane energy 2|p|²/m is under 0.01 eV. The first transition at that point whose mean Kane energy is 1 eV or more lies 1.67 eV higher.", "Direct absorption that is under 1 per μm, but can still matter in a thick piece, begins at the least direct gap of 2.43 eV.", "Some polarisation reaches 1 per μm at 3.11 eV, and at 3.30 eV all of them do, a spread of 0.19 eV. The first polarisation lies at 19° from c and the last along b, 90° apart.", "Up to 9 eV, the mean ε₂, smoothed, has a peak of 9.5 at 7.2 eV.", "The mean index rises by 0.0963 from 656 to 486 nm, for an Abbe number of 14.9, which doesn't count, since the crystal absorbs at or near those wavelengths.", "Sunlight (AM1.5G) offers 15.6 mA/cm² above the band gap of 1.96 eV, of which a film 500 nm thick on a mirror, with no reflection at its front, absorbs 1.8 by direct transitions. With only the radiative loss of a perfect absorber with that gap, a film's efficiency would be 2.6%. With so indirect a gap a real film also absorbs with a phonon's help, as silicon does, and could be far more efficient."]}, "run_times": {"this_property": ["HSE06 single point with band energies (8 atoms, 80 k-points, bands at 8 k-points): 22 s on 16 vCPUs (AMD EPYC).", "r²SCAN single point with independent-particle optics, 2 runs (8 atoms, 96 k-points): 13 s (1 k-point for the optics, 29 empty bands) and 4.5 min (49 empty bands) on 4 vCPUs (AMD EPYC).", "Together these used 25 vCPU-minutes."]}}